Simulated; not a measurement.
{"formula": "SrRhIrSi2", "space_group": "I-4m2", "property": "Mössbauer parameters", "of": {"nucleus": "193Ir"}, "method": {"name": "r²SCAN", "program": "dft", "known_error": "These runs use's own PAW data, which differ from the ground state's."}, "notes": ["Spin–orbit coupling is left out, which can move the gradients at and beside Ir. In our tests it moved some heavy elements' by next to nothing, and Bi's in Bi₂Se₃ by over half."], "structure": {"cell": {"a": 4.122, "c": 10.535}, "sites": [["Sr", "2a", 0, 0, 0], ["Rh", "2c", 0, 0.5, 0.25], ["Ir", "2d", 0, 0.5, 0.75], ["Si", "4e", 0, 0, 0.3648]], "relaxed_in": "r²SCAN", "starting_structure": "a calculated one from the Open Quantum Materials Database"}, "values": {"sites": {"Ir": {"isomer_shift_mm_per_s": 0.03, "quadrupole_splitting_mm_per_s": 0.39, "Vzz_1e21_V_per_m2": 2.5, "asymmetry": 0, "Vzz_axis": "along c"}}}, "ground_state": {"method": "r²SCAN", "program": "dft", "energy_above_hull_meV_per_atom": 0, "magnetic_order": "none"}, "notes_on_the_results": {"notes": ["The parameters are for atoms at rest. Velocities are for the γ ray of 73 keV. The splitting has the sign of eQVzz, for the ground level's tabulated quadrupole moment Q of +751 mb (Stone, IAEA, INDC(NDS)-0833, 2021).", "By Löwdin's projections in the DFT code, Ir's d orbitals hold 8.09 electrons, and dxy + dx²−y² − (dxz + dyz)/2 − dz² is −0.16, with z along the axis of Vzz. These counts move charge from anions to cations, so they compare only between sites with like neighbours, and to about 0.03 electron. A positive imbalance makes Vzz more positive, but uneven p orbitals, which aren't counted, often outweigh it.", "The isomer shift is against Ir metal, from the density at the nucleus by a straight line that is fitted to the measured shifts of 7 sites. So few sites make the known error itself unsure, and five of them are complex ions, which we calculated in salts of our own choice."]}, "run_times": {"this_property": ["r²SCAN single point with electric field gradients (5 atoms, 4,608 k-points): 28 s on 4 vCPUs (Intel Xeon).", "r²SCAN single point with electric field gradients on a coarser k-mesh as a check (5 atoms, 2,048 k-points): 16 s on 4 vCPUs (Intel Xeon).", "r²SCAN single point (5 atoms, 972 k-points): 11 s on 4 vCPUs (AMD EPYC).", "Together these used 3.7 vCPU-minutes."]}}